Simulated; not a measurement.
{"formula": "MgZnS2", "space_group": "P-4m2", "property": "refractive index and optical absorption", "method": {"name": "r²SCAN by independent particles, moved to HSE06's gap, without excitons, local fields, phonons or spin–orbit coupling", "program": "dft", "known_error": "In our tests on 54 crystals with direct gaps over 1.2 eV, it missed the refractive index measured below the gap by 3% on average, while Abbe numbers were about a quarter too high, and absorption near the edge was often only half the measured."}, "notes": ["The onsets share the error of HSE06's gap. In our tests on 150 semiconductors to which it gave 1 to 4 eV, HSE06 missed the measured gap by 0.3 eV on average, and was up to about 1 eV too narrow in ionic ones.", "The remaining notes are on the crystal's structure and ground state.", "The gap in r²SCAN is typically 20 to 30% too narrow, by our tests."], "structure": {"cell": {"a": 3.901, "c": 5.545}, "sites": [["Mg", "1a", 0, 0, 0], ["Zn", "1c", 0.5, 0.5, 0.5], ["S", "2g", 0, 0.5, 0.2626]], "relaxed_in": "r²SCAN", "starting_structure": "a calculated one from the Materials Project"}, "values": {"refractive_index_at_long_wavelengths": 2.12, "electronic_permittivity": 4.5, "refractive_index_at_589_nm": 2.19, "refractive_index_at_589_nm_by_polarisation": {"across c": 2.2, "along c": 2.18}, "birefringence_at_long_wavelengths": 0.013, "birefringence_at_589_nm": 0.015, "abbe_number": 22, "onset_of_direct_absorption_at_1_per_μm_eV": 3.83, "onset_above_band_gap_eV": 0.02, "onset_of_direct_absorption_at_10_per_μm_eV": 4.84, "direct_absorption_at_589_nm_per_μm": 0, "efficiency_of_an_ideal_solar_cell_0.5_μm_thick_by_direct_absorption_percent": 0.2}, "ground_state": {"method": "r²SCAN", "program": "dft", "energy_above_hull_meV_per_atom": 31, "magnetic_order": "none"}, "notes_on_the_results": {"notes": ["Every transition is moved up by 0.58 eV, which makes the least direct gap 3.81 eV, as in HSE06. That is also its band gap.", "The transition across r²SCAN's least direct gap, at Γ, is allowed: its Kane energy 2|p|²/m is 10 eV, as a mean over polarisations. That is summed over the 3 transitions within about 0.03 eV of the lowest.", "The polarisations' onsets lie close together: their spread, from where one reaches 1 per μm to where all do, is 0.01 eV.", "Up to 11 eV, the mean ε₂, smoothed, has peaks of 9.5 at 6.8 eV and 9.4 at 9.0 eV."]}, "run_times": {"this_property": ["HSE06 single point (4 atoms, 64 k-points): 9 s on 16 vCPUs (AMD EPYC).", "r²SCAN single point with independent-particle optics, 2 runs (4 atoms, 245 k-points): 3 s (1 k-point for the optics, 9 empty bands) and 11 s (17 empty bands) on 4 vCPUs (AMD EPYC).", "Together these used 3.3 vCPU-minutes."]}}